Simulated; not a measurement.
{"material": "amorphous SiO₂/largely crystalline HfO₂ with an oxide layer of 75% Al and 25% Ba", "family": "dipole layers between amorphous silica and largely crystalline hafnia", "design": {"dopant": "Ba", "codopant": "Al", "share": 75}, "added_cations_1e14_per_cm2": {"Al": 5.44, "Ba": 1.81}, "method": "Learned potentials made this structure. NEP89 quenched the two films, and PET-MAD relaxed them, and then, with every mass set to 25 u, melted the middle of the stack at 5000 K, held it at 3200 K for 4.5 ps, cooled it to 1400 K in 9 ps and then to 100 K, and relaxed it. r²SCAN at 500 eV (PAW, Γ point, dipole correction) then relaxed it for up to 12 steps, towards 0.12 eV/Å. Atoms tagged 0 stayed where the potentials put them, and those tagged 2 moved as one body. The undoped stacks' and crystalline oxides' values were calculated beforehand in the DFT code, with the same PAW files. A threshold shift is the vacuum step of a blank, which is the same stack with a layer of HfO₂, less this stack's.", "check_against_measurements": "This method missed its check: for six elements, differences between mean shifts were 0.32 V off, where 0.25 was allowed and predicting no change gives 0.44. That supports a large change's direction, and not its size. The other quantities are unchecked. Measured with Al alone, in other stacks: +40 mV for each 10¹⁴/cm² (Suarez-Segovia et al., IEEE Electron Device Letters), and +0.12 V for 0.56 nm of its oxide (Zheng et al., IEEE Transactions on Electron Devices, 2022). No measured shift was compared for Ba.", "limits": "There is no silicon channel, gate metal or fixed charge, and the layer was put at the interface by hand. The potentials have no explicit long-range electrostatics. PET-MAD's energies favour large dipoles more than r²SCAN's do, so it probably exaggerates differences between layers. The slab's free faces can set its gap. The melt's height is fixed by an assumed volume for each oxide, which the added thickness mostly repeats.", "note": "This is one small glass. Its step scatters from glass to glass by 0.6 to 1.2 V, depending on the layer, so only the mean of many is a prediction. A state's shares are as the DFT code divides it among the atoms, and another division would give other shares.", "zero_of_the_shifts": "The blank only adds HfO₂ to HfO₂, which should shift nothing, yet its vacuum step lies 0.26 ± 0.05 V from that of the stack with no layer, for an unknown cause. So the zero of these shifts is unsure by about that much, and those from the blank were mostly more negative than the measured ones.", "threshold_shift_of_all_cells_V": {"mean": -0.43, "standard_error": 0.08, "cells": 127, "mean_from_the_stack_with_no_layer": -0.165}, "r2SCAN": {"vacuum_step_hafnia_less_silica_eV": 0.405, "slab_gap_eV": 3.76, "highest_filled_state_shares": {"O": 0.95, "Si": 0.0, "Hf": 0.05, "Al": 0.0, "Ba": 0.0}, "lowest_empty_state_shares": {"O": 0.7, "Si": 0.25, "Hf": 0.01, "Al": 0.01, "Ba": 0.02}, "threshold_shift_V": -0.953, "largest_force_left_eV_per_angstrom": 0.088, "dopants": {"Al": {"effective_coordination_number": 4.22, "oxygen_bond_angstrom": 1.8, "share_of_its_oxygens_on_Si": 0.35, "share_of_its_oxygens_on_Hf": 0.7}, "Ba": {"effective_coordination_number": 3.78, "oxygen_bond_angstrom": 2.583, "share_of_its_oxygens_on_Si": 0.88, "share_of_its_oxygens_on_Hf": 0.12}}, "Si_O_Si_bridges": 42, "oxygens_on_one_Si": 12, "O_O_bonds": 0}, "structure_from_the_learned_potentials": {"cell_angstrom": [10.5, 10.5, 29.0], "elements": "O O Si Si O O O O O Si O O O Si Si Si O O Si O Si O O Si O Si O Si O O O O O O O Si Si O Si O Si Si Si O O O Si Si O Si O O O O Si O O Si O O O O O O Si O O O O O Si O Hf O O O O Hf Hf Hf O O O O O Hf O Hf O Hf O O O O Hf Hf O O Hf O O O Hf Hf Hf O O O O Hf O O Hf O O Hf Hf O O O O O O O O Hf O Hf O O O O Hf O O O Hf Hf O Hf O O Hf O Al O Al O Ba Al O O O O Ba O O O Al O Al O Al", "tags": "0101110001010011111010110011101101100000001000010100000110111011010100112212122211112121211122221212111212221122211211221221111211121221222112121111111111111111111", "positions_angstrom": [[4.548, 9.423, 6.367], [9.786, 3.458, 9.473], [1.286, 8.733, 8.976], [0.434, 2.379, 9.879], [4.367, 1.695, 13.389], [3.994, 0.13, 10.123], [8.358, 1.677, 8.537], [8.595, 7.397, 7.83], [8.01, 4.345, 7.642], [4.192, 6.394, 10.385], [7.079, 8.586, 5.877], [10.477, 1.226, 10.928], [4.397, 6.359, 8.754], [4.321, 5.8, 7.257], [4.623, 9.35, 10.936], [3.484, 0.39, 13.15], [7.702, 7.596, 12.147], [7.44, 5.114, 12.525], [8.549, 6.204, 11.91], [0.946, 1.65, 8.519], [9.319, 7.364, 9.296], [2.76, 8.645, 8.288], [6.044, 1.542, 9.821], [8.951, 1.88, 15.666], [8.089, 6.135, 5.651], [7.242, 4.876, 6.297], [6.191, 9.158, 10.598], [4.389, 1.673, 9.789], [4.392, 9.709, 12.498], [6.336, 0.711, 5.395], [3.824, 7.953, 10.706], [2.942, 5.402, 10.696], [6.229, 2.314, 7.434], [5.312, 4.04, 13.511], [2.68, 3.99, 12.872], [0.662, 1.818, 6.908], [0.393, 9.435, 6.301], [3.767, 2.085, 8.369], [6.037, 2.273, 5.837], [2.039, 2.406, 6.332], [8.977, 3.139, 8.106], [6.831, 1.205, 8.435], [0.899, 0.033, 11.556], [0.237, 0.528, 6.002], [6.647, 10.227, 7.814], [4.456, 2.57, 5.696], [3.451, 2.866, 6.951], [7.684, 8.932, 11.244], [1.895, 8.942, 5.859], [2.835, 3.875, 11.283], [9.952, 2.892, 6.823], [6.951, 3.549, 5.325], [3.434, 4.455, 7.233], [9.718, 8.455, 5.708], [8.378, 7.651, 6.243], [4.088, 2.877, 10.838], [1.577, 3.248, 10.544], [3.227, 8.516, 6.714], [8.807, 8.743, 10.059], [9.942, 6.128, 12.629], [2.22, 0.744, 12.187], [3.613, 6.975, 6.387], [8.696, 1.213, 14.175], [5.263, 5.971, 11.541], [6.135, 9.835, 6.316], [8.762, 6.161, 10.245], [0.512, 7.299, 9.152], [5.688, 10.062, 15.308], [0.296, 9.447, 7.914], [5.799, 5.492, 6.691], [5.882, 5.484, 13.022], [1.358, 9.492, 10.395], [1.484, 0.187, 22.145], [5.319, 8.941, 21.666], [1.236, 7.162, 20.041], [0.116, 0.191, 23.618], [6.503, 7.39, 19.806], [9.321, 1.936, 23.246], [1.484, 7.187, 22.144], [9.321, 8.935, 23.248], [1.507, 2.135, 17.844], [7.974, 3.098, 16.074], [1.06, 7.429, 15.818], [1.454, 5.478, 17.961], [5.364, 7.19, 23.624], [7.312, 9.317, 16.035], [8.176, 0.186, 23.674], [7.704, 6.907, 18.262], [2.596, 1.937, 21.862], [0.068, 5.556, 19.554], [4.099, 0.286, 19.52], [6.296, 1.95, 17.972], [0.117, 7.19, 23.619], [8.176, 3.687, 23.672], [4.069, 8.936, 23.249], [6.733, 7.187, 22.15], [9.13, 8.354, 17.469], [0.069, 5.443, 21.661], [5.365, 9.081, 19.551], [7.844, 1.937, 21.862], [2.998, 2.964, 15.576], [8.99, 2.419, 18.686], [7.406, 3.75, 17.959], [1.484, 3.687, 22.145], [7.821, 0.681, 18.579], [8.176, 7.186, 23.675], [5.365, 0.189, 23.623], [7.845, 5.438, 21.861], [6.729, 7.488, 16.467], [5.11, 2.111, 19.602], [7.847, 8.936, 21.862], [5.365, 3.689, 23.624], [4.068, 5.436, 23.25], [3.738, 5.58, 16.692], [0.89, 3.705, 20.008], [4.069, 1.936, 23.251], [1.652, 1.192, 16.005], [6.688, 9.51, 18.013], [0.07, 8.941, 21.662], [5.318, 5.442, 21.667], [6.368, 5.364, 17.437], [0.116, 3.688, 23.617], [2.924, 3.688, 23.672], [2.923, 10.394, 14.576], [10.497, 2.315, 15.683], [0.258, 1.85, 19.465], [6.612, 3.513, 19.958], [6.734, 0.186, 22.151], [6.551, 0.3, 20.119], [8.859, 5.176, 18.392], [3.12, 0.053, 17.054], [2.924, 0.187, 23.673], [2.448, 7.241, 17.276], [0.069, 1.942, 21.66], [2.598, 8.937, 21.858], [1.44, 0.115, 19.924], [9.32, 5.437, 23.247], [6.732, 3.687, 22.15], [5.318, 1.942, 21.666], [2.711, 3.948, 17.432], [3.83, 3.398, 18.865], [2.923, 7.187, 23.672], [10.412, 8.772, 19.519], [2.596, 5.437, 21.86], [2.696, 9.976, 18.713], [8.944, 8.896, 14.831], [5.279, 6.469, 16.08], [0.174, 9.73, 12.734], [1.513, 7.035, 13.264], [10.322, 8.661, 16.157], [3.963, 7.945, 16.042], [1.269, 8.857, 18.018], [3.666, 8.368, 18.724], [0.469, 10.22, 15.804], [6.932, 2.191, 12.586], [7.999, 10.174, 12.214], [5.573, 6.407, 14.291], [9.214, 7.195, 19.747], [3.813, 3.256, 14.006], [9.453, 0.062, 19.544], [4.064, 9.695, 15.807], [8.433, 0.571, 16.616], [9.178, 10.112, 13.566]]}, "structure_after_r2SCAN": {"cell_angstrom": [10.5, 10.5, 29.0], "elements": "O O Si Si O O O O O Si O O O Si Si Si O O Si O Si O O Si O Si O Si O O O O O O O Si Si O Si O Si Si Si O O O Si Si O Si O O O O Si O O Si O O O O O O Si O O O O O Si O Hf O O O O Hf Hf Hf O O O O O Hf O Hf O Hf O O O O Hf Hf O O Hf O O O Hf Hf Hf O O O O Hf O O Hf O O Hf Hf O O O O O O O O Hf O Hf O O O O Hf O O O Hf Hf O Hf O O Hf O Al O Al O Ba Al O O O O Ba O O O Al O Al O Al", "tags": "0101110001010011111010110011101101100000001000010100000110111011010100112212122211112121211122221212111212221122211211221221111211121221222112121111111111111111111", "positions_angstrom": [[4.548, 9.423, 6.367], [9.787, 3.46, 9.467], [1.286, 8.733, 8.976], [0.452, 2.4, 9.876], [4.462, 1.744, 13.276], [4.06, 0.115, 10.059], [8.358, 1.677, 8.537], [8.595, 7.397, 7.83], [8.01, 4.345, 7.642], [4.232, 6.41, 10.38], [7.079, 8.586, 5.877], [10.533, 1.246, 10.931], [4.397, 6.359, 8.754], [4.321, 5.8, 7.257], [4.696, 9.348, 10.891], [3.593, 0.427, 13.07], [7.788, 7.58, 12.125], [7.528, 5.094, 12.448], [8.635, 6.19, 11.867], [0.946, 1.65, 8.519], [9.333, 7.36, 9.287], [2.76, 8.645, 8.288], [6.064, 1.568, 9.819], [9.156, 1.98, 15.497], [8.089, 6.135, 5.651], [7.242, 4.876, 6.297], [6.259, 9.124, 10.556], [4.409, 1.678, 9.781], [4.503, 9.743, 12.44], [6.336, 0.711, 5.395], [3.866, 7.966, 10.692], [2.979, 5.432, 10.7], [6.229, 2.314, 7.434], [5.396, 4.077, 13.412], [2.726, 4.006, 12.844], [0.662, 1.818, 6.908], [0.393, 9.435, 6.301], [3.767, 2.085, 8.369], [6.037, 2.273, 5.837], [2.039, 2.406, 6.332], [8.977, 3.139, 8.106], [6.831, 1.205, 8.435], [0.989, 0.057, 11.522], [0.237, 0.528, 6.002], [6.647, 10.227, 7.814], [4.456, 2.57, 5.696], [3.451, 2.866, 6.951], [7.744, 8.921, 11.234], [1.895, 8.942, 5.859], [2.855, 3.898, 11.255], [9.952, 2.892, 6.823], [6.951, 3.549, 5.325], [3.434, 4.455, 7.233], [9.718, 8.455, 5.708], [8.378, 7.651, 6.243], [4.096, 2.905, 10.791], [1.584, 3.302, 10.513], [3.227, 8.516, 6.714], [8.854, 8.742, 10.04], [10.045, 6.096, 12.536], [2.328, 0.772, 12.1], [3.613, 6.975, 6.387], [8.891, 1.288, 14.014], [5.355, 5.986, 11.466], [6.135, 9.835, 6.316], [8.779, 6.141, 10.199], [0.512, 7.299, 9.152], [5.844, 10.15, 15.134], [0.296, 9.447, 7.914], [5.799, 5.492, 6.691], [5.991, 5.511, 12.948], [1.418, 9.531, 10.348], [1.757, 0.316, 21.982], [5.591, 9.07, 21.502], [1.485, 7.279, 19.846], [0.388, 0.319, 23.454], [6.748, 7.53, 19.635], [9.594, 2.065, 23.082], [1.756, 7.316, 21.98], [9.594, 9.064, 23.084], [1.689, 2.22, 17.7], [8.179, 3.206, 15.873], [1.233, 7.516, 15.745], [1.647, 5.576, 17.813], [5.637, 7.318, 23.46], [7.46, 9.429, 15.905], [8.448, 0.315, 23.51], [7.935, 7.01, 18.12], [2.868, 2.066, 21.698], [0.29, 5.67, 19.409], [4.34, 0.414, 19.372], [6.534, 2.071, 17.81], [0.389, 7.318, 23.455], [8.448, 3.816, 23.509], [4.341, 9.064, 23.085], [7.005, 7.316, 21.986], [9.318, 8.482, 17.356], [0.341, 5.571, 21.497], [5.597, 9.215, 19.406], [8.116, 2.066, 21.698], [3.161, 3.032, 15.492], [9.23, 2.532, 18.496], [7.642, 3.86, 17.787], [1.756, 3.816, 21.981], [8.061, 0.801, 18.418], [8.448, 7.315, 23.511], [5.637, 0.317, 23.459], [8.117, 5.567, 21.697], [6.9, 7.606, 16.345], [5.365, 2.228, 19.45], [8.119, 9.065, 21.698], [5.637, 3.817, 23.461], [4.34, 5.565, 23.087], [3.93, 5.651, 16.584], [1.146, 3.824, 19.832], [4.341, 2.064, 23.087], [1.825, 1.277, 15.891], [6.872, 9.667, 17.844], [0.342, 9.07, 21.498], [5.59, 5.57, 21.503], [6.58, 5.466, 17.27], [0.388, 3.817, 23.453], [3.196, 3.816, 23.509], [3.053, 10.422, 14.486], [10.704, 2.418, 15.494], [0.472, 1.968, 19.334], [6.87, 3.636, 19.778], [7.006, 0.315, 21.987], [6.802, 0.427, 19.954], [9.084, 5.285, 18.237], [3.338, 0.17, 16.928], [3.196, 0.315, 23.509], [2.642, 7.342, 17.216], [0.341, 2.07, 21.496], [2.87, 9.066, 21.694], [1.684, 0.247, 19.776], [9.593, 5.565, 23.083], [7.005, 3.816, 21.986], [5.59, 2.071, 21.503], [2.889, 4.034, 17.338], [4.046, 3.488, 18.732], [3.195, 7.315, 23.508], [10.633, 8.893, 19.383], [2.868, 5.566, 21.696], [2.929, 10.102, 18.587], [9.101, 8.946, 14.737], [5.472, 6.537, 16.002], [0.293, 9.72, 12.676], [1.629, 6.913, 13.316], [10.502, 8.766, 16.048], [4.142, 8.021, 15.947], [1.484, 8.999, 17.876], [3.884, 8.492, 18.606], [0.624, 10.321, 15.673], [7.04, 2.224, 12.564], [8.076, 10.171, 12.178], [5.71, 6.45, 14.199], [9.449, 7.305, 19.604], [3.921, 3.292, 13.927], [9.687, 0.188, 19.396], [4.241, 9.766, 15.699], [8.623, 0.684, 16.443], [9.314, 10.154, 13.484]]}, "run_times": ["melt and quench of 2 cells with the learned potential PET-MAD, 64 runs (163 atoms): 2,420 to 5,878 s each on 4 vCPUs (AMD EPYC, Intel Xeon).", "r²SCAN relaxation, 127 runs (163 atoms): 106 to 1,000 s each on 16 vCPUs (AMD EPYC, Intel Xeon).", "HSE06 single point, 4 runs (163 atoms): 404 to 1,352 s each on 16 vCPUs (AMD EPYC, Intel Xeon)."]}